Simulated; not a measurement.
{"series": "the W 4f line of W that is bonded to ten W and two O at an interface, from that of the W electrode there, by the stack", "what_changes": "the stack, and the atom's own place and strain", "about": "These values are gathered from the members' own records, and the series may have further members that aren't given here. A pair of members is compared in the methods that have both. The methods disagree on it if two put it in opposite orders, each by more than any stated margin, and it's otherwise too close to tell if one is within that margin. Signs are counted likewise. A percentage is null where the mean size is within the margin. Agreement between methods doesn't show that they're right.", "quantities": [{"quantity": "its shift, in eV", "methods_and_checks": ["XPS binding energies by ΔSCF in VASP 6.6.1, with plane waves to 420 eV and PAW potentials, in the meta-GGA r²SCAN, the meta-GGA LAK and the GGA PBEsol, each self-consistent. A binding energy is the total energy with one core electron taken from one atom, less the ground state's, with the atoms held. The valence electrons relax about the hole. The hole is spherical and has no spin, and the other core electrons are frozen, so there are no multiplets, spin–orbit splittings, satellites or widths. The structures were relaxed beforehand in our DFT code's r²SCAN. The runs have the one k-point (¼, ¼, 0), 0.2 eV of Gaussian smearing and no spin. The electron goes to the Fermi level, so the cell stays neutral. The hole's periodic images are removed by this study's own model of a Gaussian charge between grounded plates, with the oxide's calculated optical permittivity. The metal's electrons screen the hole, partly on its own atom, whose gain is counted in the bands within about 1 eV of the Fermi level. Holes are made only in the metal and within about 5.5 Å of it, since in so small a cell a further one and its images can pull the oxide's conduction band down to the Fermi level. Each binding energy is calculated as a difference from the same line in a gas, and put on an absolute scale by the measured W 4f₇/₂ at 37.92 eV in W(CO)₆ (as given in Chen, Lawrence Berkeley Laboratory preprint LBL-11443, 1980). A shift uses no measured value. Against measurements, this study's HSE06 values (r²SCAN's at metals) were off on average by 0.32 eV (28.4%) in 55 shifts of atoms at interfaces or defects (with the right sign in 50 of the 51 of 0.3 eV or more), 0.33 eV (12.1%) in 16 shifts between layers (with the right sign in 16 of the 16 of 0.3 eV or more) and 0.42 eV (42% of a typical shift of 1 eV) in 38 lines counted from another element's or from a metal's Fermi level. Our marks are 25% with nine right signs in ten for each of the first two groups, and 0.5 eV for the third. By those, the first misses. Without GeO₂'s values, whose miss led us to change Ge's PAW file, the first group was 0.29 eV (26.6%) off, and the first misses. 49 more measured values have no calculated one. A measured peak's assignment to a bonding is itself often inferred, and some were measured on another shell, as Ga's and Ge's 3d. Of the shifts in the first two groups, W's 3 were 0.08 eV (22%) off, too small. As a test of the frozen core, HSE06's shifts between gas molecules were set against all-electron ΔSCF in PySCF: W 4f was, in one shift, 0.20 eV (5%) too large. Each value is one atom's, in one small model, and atoms of one bonding differ by a few tenths of an eV in a glass. The core is frozen but for the hole."], "members": [{"member": "W66 in a stack of monoclinic HfO₂(010) between W(110) electrodes with 5.6 more O per nm², in the electrode's outer plane at interface 1", "r²SCAN": 0.14, "LAK": 0.13, "PBEsol": 0.15}, {"member": "W78 in a stack of amorphous HfO₂ between W(110) electrodes, in the electrode's outer plane at interface 1", "note": "In r²SCAN this glass's bands lie about 0.3 eV lower in its middle than near its faces, which a charged defect feels. ", "r²SCAN": 0.38, "LAK": 0.37, "PBEsol": 0.36}], "agreement": {"margin": 0.1, "all methods": {"on_each_member's_sign": {"agree": 2, "disagree": 0}, "on_each_pair's_order": {"agree": 1, "disagree": 0}}, "LAK against r²SCAN": {"on_each_member's_sign": {"agree": 2, "disagree": 0}, "on_each_pair's_order": {"agree": 1, "disagree": 0}, "mean_difference": -0.01, "mean_absolute_difference_as_percent_of_the_mean_size": 3.8, "mean_absolute_difference_in_changes_between_members_as_percent_of_their_mean_size": 0.0}, "PBEsol against r²SCAN": {"on_each_member's_sign": {"agree": 2, "disagree": 0}, "on_each_pair's_order": {"agree": 1, "disagree": 0}, "mean_difference": -0.005, "mean_absolute_difference_as_percent_of_the_mean_size": 5.8, "mean_absolute_difference_in_changes_between_members_as_percent_of_their_mean_size": 12.5}}}]}